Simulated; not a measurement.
{"formula": "C16H13Cl", "space_group": "P-1", "property": "orbital make-up of the electronic states", "method": {"name": "r²SCAN+rVV10, with Löwdin's projections of the states", "program": "our DFT code", "known_error": "In our tests on 61 crystals, our DFT code and VASP agreed within 0.05 eV on a centre and 1 point on a share nine times in ten, but another choice of orbitals often changes a share by 10 to 60% of itself, and typically moves a centre by 0.1 eV, or by 0.3 for an early metal's d and 0.7 for a metal's p."}, "notes": ["Our DFT code projects the states on free atoms' orbitals, made orthogonal by Löwdin's method, and our own script averages over energy, so counts and shares are approximate.", "A shell's centre is the mean energy of the middle 80% of its filled states, over all its element's atoms, and its marks are the means around their 10% and 90% points. Its count includes its share of the bonds, so a formally empty shell has one too.", "Energies are from the valence-band top, and states are counted down to −12 eV, or −17 for C 2p and Cl 3p. A shell may have gaps between its marks, so its centre is a mean and needn't be a level. Weight in a distant band can pull a mark far out, and the centre too.", "The shares of the highest filled and the lowest empty state are means over any states that are degenerate with them. Those within 0.3 eV can differ, since a flatter band nearby can outweigh that state.", "The rest of the states lies in shells that aren't named, such as most elements' outer s, or in no orbital, as between the atoms.", "The remaining notes are on the crystal's structure and ground state.", "In a crystal of molecules, the gap in r²SCAN+rVV10 was typically 35 to 45% narrower than by G₀W₀ in our tests."], "structure": {"cell": {"a": 7.405, "b": 8.354, "c": 9.59, "alpha": 99.93, "beta": 93.02, "gamma": 91.91}, "sites": [["C", "2i", -0.0005, 0.2718, 0.2623], ["C", "2i", 0.0428, 0.7981, 0.6217], ["C", "2i", 0.0893, 0.1939, 0.4851], ["C", "2i", 0.1218, 0.1682, 0.9061], ["C", "2i", 0.1745, 0.3327, 0.2477], ["C", "2i", 0.1807, 0.3231, 0.9938], ["C", "2i", 0.1861, 0.3144, 0.8414], ["C", "2i", 0.2142, 0.4095, 0.1237], ["C", "2i", 0.2651, 0.2508, 0.4727], ["C", "2i", 0.2748, 0.6798, 0.2815], ["C", "2i", 0.2797, 0.5815, 0.1477], ["C", "2i", 0.3058, 0.3165, 0.3541], ["C", "2i", 0.3306, 0.8431, 0.3031], ["C", "2i", 0.3443, 0.6528, 0.0369], ["C", "2i", 0.3928, 0.9126, 0.1918], ["C", "2i", 0.3992, 0.8159, 0.0586], ["H", "2i", -0.0218, 0.1343, 0.8938], ["H", "2i", 0.0568, 0.1426, 0.5775], ["H", "2i", 0.1037, 0.7189, 0.8203], ["H", "2i", 0.0852, 0.3765, 0.7869], ["H", "2i", 0.1798, 0.8447, 0.6143], ["H", "2i", 0.21, 0.0663, 0.9025], ["H", "2i", 0.2259, 0.6284, 0.3695], ["H", "2i", 0.3179, 0.3099, 0.7965], ["H", "2i", 0.3245, 0.9171, 0.4072], ["H", "2i", 0.3543, 0.5791, 0.9335], ["H", "2i", 0.3713, 0.2429, 0.553], ["H", "2i", 0.4353, 0.0402, 0.2094], ["H", "2i", 0.4497, 0.8663, 0.9706], ["Cl", "2i", 0.4683, 0.6281, 0.6633]], "relaxed_in": "r²SCAN+rVV10", "starting_structure": "a measured one from the Crystallography Open Database"}, "values": {"filled_shells": {"C 2p": {"electrons_per_atom": 3.1, "centre_eV": null, "lower_mark_eV": null, "upper_mark_eV": -1.1}, "H 1s": {"electrons_per_atom": 0.7, "centre_eV": -5.92, "lower_mark_eV": -10.0, "upper_mark_eV": -3.0}, "Cl 3p": {"electrons_per_atom": 5.1, "centre_eV": -3.44, "lower_mark_eV": -6.8, "upper_mark_eV": -1.4}}, "shares_within_0.3_eV_of_the_valence_band_top_percent": {"C 2p": 94, "H 1s": 5, "the rest": 1}, "shares_within_0.3_eV_of_the_conduction_band_bottom_percent": {"C 2p": 86, "H 1s": 8, "Cl 3p": 1, "the rest": 5}, "shares_of_the_highest_filled_state_percent": {"C 2p": 94, "H 1s": 5, "the rest": 1}, "shares_of_the_lowest_empty_state_percent": {"C 2p": 86, "H 1s": 8, "the rest": 6}}, "ground_state": {"method": "r²SCAN+rVV10", "program": "our DFT code", "energy_above_hull_meV_per_atom": 208, "magnetic_order": "none"}, "notes_on_the_results": {"notes": ["Part of C 2p lies far down, among the s bands, which pull its lower mark down to −11.4 eV, and can pull its centre too, which comes out at −5.08 eV, so neither is given as a value.", "The remaining notes are on the crystal's structure and ground state.", "Its volume ends 7% smaller than in the measured structure from which it began. The calculation leaves out thermal and zero-point expansion."]}, "run_times": {"this_property": ["Our DFT code, r²SCAN+rVV10 single point with density of states (60 atoms, 36 k-points, 336-point k-mesh for the density of states): 2.8 min on 16 vCPUs (Intel Xeon)."]}}